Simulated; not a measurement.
{"formula": "Tl2PdAs2Se6", "space_group": "P-3", "property": "electric field gradients and quadrupole couplings", "method": {"name": "r²SCAN+rVV10", "program": "dft", "known_error": "In our tests on 74 crystals, 83 quadrupole couplings of various elements lay typically 10% from the measured ones, and within 25% four times in five, though small ones can be far off."}, "notes": ["The gradients are for atoms at rest. Vzz is the tensor's principal value of largest size. A coupling is the size of eQVzz/h, for the isotope's tabulated quadrupole moment Q (Stone, IAEA, INDC(NDS)-0833, 2021).", "Spin–orbit coupling is left out, which can move the gradients at and beside Tl. In our tests it moved some heavy elements' by next to nothing, and Bi's in Bi₂Se₃ by over half.", "We haven't compared a gradient at Tl with measurement, so the known error doesn't cover it.", "The remaining notes are on the crystal's structure and ground state.", "Without spin–orbit coupling, a narrow gap in r²SCAN+rVV10 of a compound of Sb, Te, Hg or Tl can be too wide as well as too narrow."], "structure": {"cell": {"a": 6.808, "c": 7.134}, "sites": [["Tl", "2d", "1/3", "2/3", 0.3925], ["Pd", "1a", 0, 0, 0], ["As", "2d", "1/3", "2/3", 0.9449], ["Se", "6g", 0.1038, 0.3218, 0.7739]], "relaxed_in": "r²SCAN+rVV10", "starting_structure": "a calculated one, made by putting other elements into a structure from the Materials Project or the Crystallography Open Database and relaxing it with the learned potential PET-OMat"}, "values": {"sites": {"Tl": {"Vzz_1e21_V_per_m2": -3.94, "asymmetry": 0.0}, "Pd": {"Vzz_1e21_V_per_m2": null}, "As": {"Vzz_1e21_V_per_m2": -15.4, "asymmetry": 0.0, "Vzz_axis": "along c", "isotope": "75As", "quadrupole_coupling_size_MHz": 116, "highest_NQR_line_MHz": 58.0}, "Se": {"Vzz_1e21_V_per_m2": -36.8, "asymmetry": 0.63}}}, "ground_state": {"method": "r²SCAN+rVV10", "program": "dft", "energy_above_hull_meV_per_atom": 19, "magnetic_order": "none"}, "notes_on_the_results": {"notes": ["In 10²¹ V/m², Vzz comes out as +1.56 (asymmetry 0.00) at Pd. That isn't given as a value, since it's what is left of large parts that cancel, on which our codes have disagreed.", "By Löwdin's projections, As's p orbital along the axis of Vzz holds 1.13 electrons, and the two across it 0.88 each on average. These counts move charge from anions to cations, so they compare only between sites with like neighbours, and to about 0.03 electron. In our tests such counts followed large changes of a gradient, but not always those of about 10%."]}, "run_times": {"this_property": ["r²SCAN+rVV10 single point with electric field gradients (11 atoms, 150 k-points): 27 s on 4 vCPUs (Intel Xeon).", "r²SCAN+rVV10 single point (11 atoms, 150 k-points): 43 s on 4 vCPUs (Intel Xeon).", "Together these used 4.7 vCPU-minutes."]}}